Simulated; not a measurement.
{"formula": "Ca2TaWN5", "space_group": "Cmc2_1", "property": "infrared spectrum", "method": {"name": "r²SCAN, from the harmonic vibrations at Γ and the Born charges", "program": "dft", "known_error": "In our tests of r²SCAN on 200 measured infrared and Raman lines of 41 crystals, half of the frequencies were within 1.6% and nine in ten within 7%, soft ones worst, but no intensity was compared with a measurement."}, "notes": ["By symmetry, the optical modes are 9A2, seen in Raman spectra alone; and 17A1 + 8B1 + 17B2, seen in both Raman and infrared spectra.", "Only a few kinds of bond are examined in naming a mode's motion, so it may also stretch others.", "The lines are at their harmonic, transverse frequencies. Stability away from Γ wasn't calculated. Intensities are areas, averaged over directions and for a mole of the formula as it's written. A relative one has the largest as 100, and is null where symmetry forbids the line. Brackets give the direction of the field that is absorbed. Only the main shares of the kinetic energy are given.", "The values leave out spin–orbit coupling.", "The remaining notes are on the crystal's structure and ground state.", "The gap in r²SCAN is typically 20 to 30% too narrow, by our tests."], "caution": "Some of these results are doubtful; see the notes after them.", "values": {"infrared_active_lines": 42, "strongest_line_cm-1": 744, "its_intensity_km_per_mol": 2080, "total_intensity_km_per_mol": 13860, "highest_polar_longitudinal_frequency_cm-1": 939, "lines": [{"frequency_cm-1": 51, "symmetry": "A2", "relative_intensity": null, "raman_active": true, "kinetic_energy": "Ta 69%, W 16%"}, {"frequency_cm-1": 66, "symmetry": "A1 (∥ c)", "relative_intensity": 0, "raman_active": true, "kinetic_energy": "W 56%, Ta 25%"}, {"frequency_cm-1": 79, "symmetry": "A1 (∥ c)", "relative_intensity": 0, "raman_active": true, "kinetic_energy": "Ta 51%, W 25%, Ca 16%"}, {"frequency_cm-1": 80, "symmetry": "B1 (∥ a)", "relative_intensity": 19, "raman_active": true, "kinetic_energy": "Ta 58%, W 27%"}, {"frequency_cm-1": 86, "symmetry": "A2", "relative_intensity": null, "raman_active": true, "kinetic_energy": "W 56%, Ta 23%"}, {"frequency_cm-1": 104, "symmetry": "B2 (∥ b)", "relative_intensity": 0, "raman_active": true, "kinetic_energy": "Ta 46%, W 39%"}, {"frequency_cm-1": 121, "symmetry": "B2 (∥ b)", "relative_intensity": 4, "raman_active": true, "kinetic_energy": "W 51%, Ta 39%"}, {"frequency_cm-1": 131, "symmetry": "A2", "relative_intensity": null, "raman_active": true, "kinetic_energy": "Ca 78%, N 18%"}, {"frequency_cm-1": 142, "symmetry": "A1 (∥ c)", "relative_intensity": 0, "raman_active": true, "kinetic_energy": "Ca 35%, W 28%, Ta 27%"}, {"frequency_cm-1": 146, "symmetry": "B1 (∥ a)", "relative_intensity": 8, "raman_active": true, "kinetic_energy": "Ca 86%"}, {"frequency_cm-1": 152, "symmetry": "B2 (∥ b)", "relative_intensity": 2, "raman_active": true, "kinetic_energy": "W 35%, Ta 32%, Ca 27%"}, {"frequency_cm-1": 157, "symmetry": "A2", "relative_intensity": null, "raman_active": true, "kinetic_energy": "Ca 82%"}, {"frequency_cm-1": 170, "symmetry": "B1 (∥ a)", "relative_intensity": 7, "raman_active": true, "kinetic_energy": "Ca 84%"}, {"frequency_cm-1": 183, "symmetry": "B2 (∥ b)", "relative_intensity": 0, "raman_active": true, "kinetic_energy": "Ca 74%"}, {"frequency_cm-1": 205, "symmetry": "A1 (∥ c)", "relative_intensity": 13, "raman_active": true, "kinetic_energy": "Ca 65%, W 16%"}, {"frequency_cm-1": 226, "symmetry": "A1 (∥ c)", "relative_intensity": 11, "raman_active": true, "kinetic_energy": "Ca 77%"}, {"frequency_cm-1": 226, "symmetry": "B1 (∥ a)", "relative_intensity": 72, "raman_active": true, "kinetic_energy": "N 85%"}, {"frequency_cm-1": 235, "symmetry": "B2 (∥ b)", "relative_intensity": 0, "raman_active": true, "kinetic_energy": "Ca 91%"}, {"frequency_cm-1": 238, "symmetry": "B2 (∥ b)", "relative_intensity": 9, "raman_active": true, "kinetic_energy": "Ca 87%"}, {"frequency_cm-1": 243, "symmetry": "A1 (∥ c)", "relative_intensity": 0, "raman_active": true, "kinetic_energy": "Ca 77%"}, {"frequency_cm-1": 251, "symmetry": "A2", "relative_intensity": null, "raman_active": true, "kinetic_energy": "N 72%, Ca 22%"}, {"frequency_cm-1": 270, "symmetry": "A1 (∥ c)", "relative_intensity": 2, "raman_active": true, "kinetic_energy": "N 55%, Ca 41%"}, {"frequency_cm-1": 306, "symmetry": "B2 (∥ b)", "relative_intensity": 4, "raman_active": true, "kinetic_energy": "Ca 78%"}, {"frequency_cm-1": 308, "symmetry": "A1 (∥ c)", "relative_intensity": 4, "raman_active": true, "kinetic_energy": "Ca 50%, N 44%"}, {"frequency_cm-1": 324, "symmetry": "A2", "relative_intensity": null, "raman_active": true, "kinetic_energy": "N 91%"}, {"frequency_cm-1": 328, "symmetry": "B1 (∥ a)", "relative_intensity": 59, "raman_active": true, "kinetic_energy": "N 89%"}, {"frequency_cm-1": 329, "symmetry": "B2 (∥ b)", "relative_intensity": 12, "raman_active": true, "kinetic_energy": "N 96%"}, {"frequency_cm-1": 350, "symmetry": "A1 (∥ c)", "relative_intensity": 9, "raman_active": true, "kinetic_energy": "N 87%"}, {"frequency_cm-1": 362, "symmetry": "B2 (∥ b)", "relative_intensity": 53, "raman_active": true, "kinetic_energy": "N 81%"}, {"frequency_cm-1": 380, "symmetry": "A1 (∥ c)", "relative_intensity": 5, "raman_active": true, "kinetic_energy": "N 91%"}, {"frequency_cm-1": 389, "symmetry": "A2", "relative_intensity": null, "raman_active": true, "kinetic_energy": "N 98%"}, {"frequency_cm-1": 389, "symmetry": "B1 (∥ a)", "relative_intensity": 8, "raman_active": true, "kinetic_energy": "N 98%"}, {"frequency_cm-1": 396, "symmetry": "B2 (∥ b)", "relative_intensity": 38, "raman_active": true, "kinetic_energy": "N 94%"}, {"frequency_cm-1": 419, "symmetry": "A1 (∥ c)", "relative_intensity": 17, "raman_active": true, "kinetic_energy": "N 89%"}, {"frequency_cm-1": 440, "symmetry": "A2", "relative_intensity": null, "raman_active": true, "kinetic_energy": "N 98%", "motion": "stretches Ta–N"}, {"frequency_cm-1": 444, "symmetry": "B1 (∥ a)", "relative_intensity": 34, "raman_active": true, "kinetic_energy": "N 99%", "motion": "stretches Ta–N"}, {"frequency_cm-1": 459, "symmetry": "B2 (∥ b)", "relative_intensity": 0, "raman_active": true, "kinetic_energy": "N 97%"}, {"frequency_cm-1": 486, "symmetry": "B2 (∥ b)", "relative_intensity": 6, "raman_active": true, "kinetic_energy": "N 93%"}, {"frequency_cm-1": 510, "symmetry": "A1 (∥ c)", "relative_intensity": 4, "raman_active": true, "kinetic_energy": "N 98%"}, {"frequency_cm-1": 593, "symmetry": "A1 (∥ c)", "relative_intensity": 16, "raman_active": true, "kinetic_energy": "N 96%", "motion": "stretches Ta–N"}, {"frequency_cm-1": 604, "symmetry": "B2 (∥ b)", "relative_intensity": 7, "raman_active": true, "kinetic_energy": "N 96%"}, {"frequency_cm-1": 629, "symmetry": "A1 (∥ c)", "relative_intensity": 7, "raman_active": true, "kinetic_energy": "N 93%"}, {"frequency_cm-1": 655, "symmetry": "B2 (∥ b)", "relative_intensity": 10, "raman_active": true, "kinetic_energy": "N 93%"}, {"frequency_cm-1": 739, "symmetry": "A1 (∥ c)", "relative_intensity": 0, "raman_active": true, "kinetic_energy": "N 96%"}, {"frequency_cm-1": 744, "symmetry": "A2", "relative_intensity": null, "raman_active": true, "kinetic_energy": "N 94%", "motion": "stretches W–N"}, {"frequency_cm-1": 744, "symmetry": "B1 (∥ a)", "relative_intensity": 100, "raman_active": true, "kinetic_energy": "N 94%", "motion": "stretches W–N"}, {"frequency_cm-1": 749, "symmetry": "B2 (∥ b)", "relative_intensity": 94, "raman_active": true, "kinetic_energy": "N 96%"}, {"frequency_cm-1": 820, "symmetry": "B2 (∥ b)", "relative_intensity": 0, "raman_active": true, "kinetic_energy": "N 95%", "motion": "stretches W–N and Ta–N"}, {"frequency_cm-1": 822, "symmetry": "A1 (∥ c)", "relative_intensity": 7, "raman_active": true, "kinetic_energy": "N 94%", "motion": "stretches W–N and Ta–N"}, {"frequency_cm-1": 910, "symmetry": "A1 (∥ c)", "relative_intensity": 19, "raman_active": true, "kinetic_energy": "N 96%", "motion": "stretches W–N"}, {"frequency_cm-1": 937, "symmetry": "B2 (∥ b)", "relative_intensity": 0, "raman_active": true, "kinetic_energy": "N 95%", "motion": "stretches W–N"}]}, "structure": {"cell": {"a": 3.286, "b": 13.36, "c": 10.987}, "sites": [["Ca", "4a", 0, 0.0917, 0], ["Ca", "4a", 0, 0.1481, 0.3468], ["Ta", "4a", 0, 0.2284, 0.6222], ["W", "4a", 0, 0.4517, 0.2266], ["N", "4a", 0, 0.0478, 0.6367], ["N", "4a", 0, 0.2754, 0.0108], ["N", "4a", 0, 0.3138, 0.2584], ["N", "4a", 0, 0.3655, 0.6622], ["N", "4a", 0, 0.4941, 0.8765]], "relaxed_in": "r²SCAN", "starting_structure": "a calculated one from the Alexandria database"}, "ground_state": {"method": "r²SCAN", "program": "dft", "energy_above_hull_meV_per_atom": 62, "magnetic_order": "none"}, "notes_on_the_results": {"notes": ["The second strongest line, at 749 cm⁻¹, is 94% as strong as the strongest, so a small error could make them change places.", "The Born charges, as means over directions and each element's atoms, are 2.54 for Ca, 5.05 for Ta, 5.11 for W and −3.04 for N. A line's dipole needn't follow from the mean Born charges, since their principal values run from 1.91 to 3.17 for Ca, from 2.72 to 7.70 for Ta, from 2.54 to 6.67 for W and from −5.73 to −1.46 for N."]}, "run_times": {"this_property": ["r²SCAN DFPT Γ-point phonons, permittivity and Born charges with their ground state (18 atoms, 80 k-points, further k-points of its own for the field's response): 88 s on 16 vCPUs (Intel Xeon)."]}}